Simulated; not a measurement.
{"material": "amorphous SiO₂/largely crystalline HfO₂ with an oxide layer of 50% Bi and 50% Ca", "family": "dipole layers between amorphous silica and largely crystalline hafnia", "design": {"dopant": "Ca", "codopant": "Bi", "share": 50}, "added_cations_1e14_per_cm2": {"Bi": 3.63, "Ca": 3.63}, "method": "Learned potentials made this structure. NEP89 quenched the two films, and PET-MAD relaxed them, and then, with every mass set to 25 u, melted the middle of the stack at 5000 K, held it at 3200 K for 4.5 ps, cooled it to 1400 K in 9 ps and then to 100 K, and relaxed it. r²SCAN at 500 eV (PAW, Γ point, dipole correction) then relaxed it for up to 12 steps, towards 0.12 eV/Å. Atoms tagged 0 stayed where the potentials put them, and those tagged 2 moved as one body. The undoped stacks' and crystalline oxides' values were calculated beforehand in the DFT code, with the same PAW files. A threshold shift is the vacuum step of a blank, which is the same stack with a layer of HfO₂, less this stack's.", "check_against_measurements": "This method missed its check: for six elements, differences between mean shifts were 0.32 V off, where 0.25 was allowed and predicting no change gives 0.44. That supports a large change's direction, and not its size. The other quantities are unchecked. No measured shift was compared for Bi. No measured shift was compared for Ca.", "limits": "There is no silicon channel, gate metal or fixed charge, and the layer was put at the interface by hand. The potentials have no explicit long-range electrostatics. PET-MAD's energies favour large dipoles more than r²SCAN's do, so it probably exaggerates differences between layers. The slab's free faces can set its gap. The melt's height is fixed by an assumed volume for each oxide, which the added thickness mostly repeats.", "note": "This is one small glass. Its step scatters from glass to glass by 0.6 to 1.2 V, depending on the layer, so only the mean of many is a prediction. A state's shares are as the DFT code divides it among the atoms, and another division would give other shares.", "zero_of_the_shifts": "The blank only adds HfO₂ to HfO₂, which should shift nothing, yet its vacuum step lies 0.26 ± 0.05 V from that of the stack with no layer, for an unknown cause. So the zero of these shifts is unsure by about that much, and those from the blank were mostly more negative than the measured ones.", "threshold_shift_of_all_cells_V": {"mean": -0.897, "standard_error": 0.081, "cells": 127, "mean_from_the_stack_with_no_layer": -0.626}, "r2SCAN": {"vacuum_step_hafnia_less_silica_eV": -0.131, "slab_gap_eV": 3.26, "highest_filled_state_shares": {"Si": 0.0, "O": 0.94, "Hf": 0.06, "Ca": 0.0, "Bi": 0.0}, "lowest_empty_state_shares": {"Si": 0.03, "O": 0.43, "Hf": 0.04, "Ca": 0.01, "Bi": 0.5}, "threshold_shift_V": -1.349, "largest_force_left_eV_per_angstrom": 1.77, "dopants": {"Bi": {"effective_coordination_number": 3.45, "oxygen_bond_angstrom": 2.183, "share_of_its_oxygens_on_Si": 0.33, "share_of_its_oxygens_on_Hf": 0.67}, "Ca": {"effective_coordination_number": 5.1, "oxygen_bond_angstrom": 2.387, "share_of_its_oxygens_on_Si": 0.55, "share_of_its_oxygens_on_Hf": 0.75}}, "Si_O_Si_bridges": 39, "oxygens_on_one_Si": 18, "O_O_bonds": 0}, "structure_from_the_learned_potentials": {"cell_angstrom": [10.5, 10.5, 29.0], "elements": "Si O Si O O O O O O Si O O Si O O O Si O O O Si O O O Si O O O O O Si O Si Si Si Si Si Si O O O O O Si Si O O O Si O O Si O Si Si O O Si O Si O O O O Si O O O O O Si O O Hf O O O O O O O O Hf Hf O Hf O O Hf O O O O O O O O O Hf Hf Hf Hf Hf Hf Hf O Hf O O O O O Hf Hf Hf Hf O O O Hf O O O Hf O O O Hf O O O O O Hf Hf O O O O Hf O Hf O O O Ca Ca O O Bi O Bi O Ca O O O Bi Ca Bi O O", "tags": "001010011000010001111111000001010000111000110110110101100110010001101110211221221112112121212112221212111221111211212211222211222212122112121221111111111111111111", "positions_angstrom": [[4.132, 8.754, 5.919], [2.688, 8.373, 5.217], [8.872, 7.492, 16.161], [7.721, 10.191, 6.28], [0.727, 3.834, 10.908], [3.812, 10.216, 6.526], [1.936, 1.716, 6.037], [3.666, 3.184, 10.181], [5.616, 0.587, 12.35], [5.612, 3.394, 6.63], [0.353, 2.418, 8.127], [10.269, 0.332, 6.633], [8.254, 7.881, 8.454], [9.032, 2.759, 10.266], [8.756, 3.938, 7.889], [3.432, 5.638, 8.337], [9.342, 2.672, 8.72], [5.86, 1.568, 14.872], [1.479, 6.292, 10.069], [8.02, 2.498, 12.708], [4.702, 8.06, 11.003], [5.56, 9.315, 10.405], [5.094, 3.643, 12.442], [2.87, 2.13, 12.388], [0.407, 1.832, 6.588], [3.043, 1.366, 8.306], [9.001, 9.326, 8.437], [4.945, 4.82, 6.207], [0.233, 7.231, 5.538], [0.356, 5.999, 12.547], [9.237, 6.753, 5.977], [3.955, 8.344, 12.419], [8.638, 3.799, 6.262], [2.546, 6.866, 8.962], [3.883, 5.871, 6.782], [1.753, 7.31, 6.064], [9.384, 5.841, 13.351], [8.597, 1.699, 11.421], [5.432, 1.272, 9.743], [9.83, 2.774, 5.761], [2.514, 5.866, 5.887], [5.71, 3.415, 8.235], [7.682, 0.539, 10.787], [1.279, 5.244, 11.328], [7.04, 8.724, 6.061], [5.331, 2.799, 17.455], [9.951, 8.708, 16.302], [8.46, 1.379, 8.242], [4.542, 2.394, 9.077], [10.028, 1.158, 12.023], [4.424, 7.41, 6.807], [7.484, 7.294, 11.477], [5.634, 8.903, 5.256], [2.908, 8.915, 13.568], [6.073, 0.269, 10.864], [9.16, 6.843, 7.6], [8.917, 5.226, 5.549], [3.638, 3.474, 11.842], [8.063, 7.324, 9.935], [3.354, 1.25, 6.738], [6.888, 8.104, 7.582], [7.866, 8.6, 12.298], [7.098, 3.296, 5.965], [4.581, 2.198, 6.226], [8.854, 0.055, 7.392], [5.341, 5.142, 19.532], [8.197, 6.012, 12.258], [1.863, 7.658, 7.684], [3.648, 10.118, 14.435], [3.599, 7.75, 9.844], [3.952, 3.068, 16.634], [8.114, 7.74, 5.314], [9.238, 1.548, 23.729], [9.929, 2.43, 13.868], [8.897, 6.379, 17.372], [6.429, 1.545, 23.779], [9.239, 5.05, 23.727], [8.145, 8.37, 19.751], [1.499, 3.296, 21.967], [3.994, 8.546, 23.73], [2.97, 1.857, 16.11], [2.81, 5.023, 20.134], [2.334, 1.216, 14.218], [0.033, 10.294, 23.356], [8.163, 5.007, 20.149], [6.845, 1.747, 18.415], [3.989, 1.552, 23.725], [0.555, 7.173, 18.758], [7.866, 1.547, 22.256], [8.355, 10.396, 14.412], [4.03, 6.795, 21.77], [2.433, 7.751, 14.605], [9.245, 8.548, 23.73], [5.662, 10.486, 18.189], [0.387, 1.701, 19.912], [3.986, 5.05, 23.73], [6.428, 5.046, 23.78], [4.024, 3.303, 21.77], [9.306, 6.576, 19.569], [5.283, 6.796, 23.356], [4.073, 10.208, 19.576], [2.618, 5.048, 22.254], [9.508, 3.324, 19.651], [1.538, 5.334, 18.451], [4.142, 6.749, 19.65], [6.749, 3.297, 21.966], [0.036, 6.797, 23.351], [3.051, 3.528, 17.991], [0.347, 0.554, 17.49], [8.243, 1.45, 20.068], [4.107, 4.194, 15.485], [9.275, 3.295, 21.772], [4.381, 3.464, 19.689], [1.744, 1.724, 18.329], [7.866, 5.047, 22.256], [6.92, 8.918, 18.191], [9.278, 10.295, 21.772], [1.18, 5.047, 23.777], [7.367, 8.146, 16.386], [9.422, 0.274, 16.1], [1.179, 1.546, 23.783], [6.435, 8.548, 23.781], [6.752, 10.296, 21.964], [5.278, 3.297, 23.354], [2.994, 8.564, 20.191], [8.131, 0.107, 17.74], [6.754, 6.798, 21.969], [5.286, 10.295, 23.354], [1.502, 10.297, 21.968], [4.029, 10.293, 21.773], [1.099, 5.484, 16.409], [9.279, 6.798, 21.77], [5.869, 6.958, 11.319], [2.621, 8.548, 22.256], [2.615, 1.547, 22.256], [8.224, 3.186, 18.104], [5.372, 8.278, 19.242], [1.505, 6.798, 21.962], [3.088, 6.64, 17.99], [0.029, 3.295, 23.356], [1.258, 3.101, 14.212], [7.871, 8.547, 22.257], [1.186, 8.545, 23.779], [0.116, 5.029, 19.908], [5.627, 1.916, 19.946], [9.894, 9.45, 13.059], [1.732, 8.417, 17.194], [0.483, 3.431, 18.062], [9.046, 2.238, 15.603], [2.302, 5.379, 14.727], [2.789, 4.894, 11.995], [9.796, 10.413, 19.597], [1.733, 9.81, 12.88], [9.506, 4.274, 16.506], [3.016, 1.597, 20.017], [9.186, 6.914, 14.609], [0.441, 0.678, 14.645], [6.206, 10.104, 14.133], [1.436, 1.861, 10.53], [6.39, 3.355, 14.059], [9.342, 4.422, 14.099], [2.743, 10.357, 18.158]]}, "structure_after_r2SCAN": {"cell_angstrom": [10.5, 10.5, 29.0], "elements": "Si O Si O O O O O O Si O O Si O O O Si O O O Si O O O Si O O O O O Si O Si Si Si Si Si Si O O O O O Si Si O O O Si O O Si O Si Si O O Si O Si O O O O Si O O O O O Si O O Hf O O O O O O O O Hf Hf O Hf O O Hf O O O O O O O O O Hf Hf Hf Hf Hf Hf Hf O Hf O O O O O Hf Hf Hf Hf O O O Hf O O O Hf O O O Hf O O O O O Hf Hf O O O O Hf O Hf O O O Ca Ca O O Bi O Bi O Ca O O O Bi Ca Bi O O", "tags": "001010011000010001111111000001010000111000110110110101100110010001101110211221221112112121212112221212111221111211212211222211222212122112121221111111111111111111", "positions_angstrom": [[4.132, 8.754, 5.919], [2.688, 8.373, 5.217], [9.311, 8.005, 15.919], [7.721, 10.191, 6.28], [0.681, 3.781, 11.573], [3.812, 10.216, 6.526], [1.936, 1.716, 6.037], [3.628, 3.256, 10.087], [5.654, 0.638, 12.319], [5.612, 3.394, 6.63], [0.353, 2.418, 8.127], [10.269, 0.332, 6.633], [8.254, 7.881, 8.454], [9.038, 2.951, 10.222], [8.756, 3.938, 7.889], [3.432, 5.638, 8.337], [9.342, 2.672, 8.72], [6.003, 2.085, 14.619], [1.432, 6.119, 9.929], [8.204, 2.785, 12.625], [4.715, 8.197, 10.953], [5.602, 9.4, 10.283], [5.342, 3.94, 12.108], [3.148, 2.465, 12.438], [0.407, 1.832, 6.588], [3.043, 1.366, 8.306], [9.001, 9.326, 8.437], [4.945, 4.82, 6.207], [0.233, 7.231, 5.538], [0.527, 6.344, 12.397], [9.237, 6.753, 5.977], [4.008, 8.624, 12.331], [8.638, 3.799, 6.262], [2.546, 6.866, 8.962], [3.883, 5.871, 6.782], [1.753, 7.31, 6.064], [9.569, 6.259, 13.209], [8.635, 1.878, 11.37], [5.393, 1.324, 9.75], [9.83, 2.774, 5.761], [2.514, 5.866, 5.887], [5.71, 3.415, 8.235], [7.692, 0.735, 10.759], [1.328, 5.281, 11.359], [7.04, 8.724, 6.061], [5.975, 3.468, 17.139], [10.369, 9.244, 15.975], [8.46, 1.379, 8.242], [4.514, 2.414, 9.036], [10.074, 1.3, 11.85], [4.424, 7.41, 6.807], [7.475, 7.493, 11.452], [5.634, 8.903, 5.256], [2.788, 9.36, 13.165], [6.111, 0.34, 10.834], [9.16, 6.843, 7.6], [8.917, 5.226, 5.549], [3.842, 3.729, 11.672], [8.043, 7.356, 9.922], [3.354, 1.25, 6.738], [6.888, 8.104, 7.582], [7.857, 8.855, 12.166], [7.098, 3.296, 5.965], [4.581, 2.198, 6.226], [8.854, 0.055, 7.392], [5.942, 5.793, 19.16], [8.28, 6.285, 12.234], [1.863, 7.658, 7.684], [3.393, 10.577, 14.088], [3.566, 7.759, 9.864], [4.559, 3.69, 16.394], [8.114, 7.74, 5.314], [9.875, 2.144, 23.388], [10.355, 3.002, 13.413], [9.449, 6.867, 17.077], [7.066, 2.141, 23.438], [9.876, 5.646, 23.386], [8.737, 8.985, 19.453], [2.136, 3.893, 21.627], [4.631, 9.142, 23.389], [3.578, 2.395, 16.102], [3.416, 5.658, 19.799], [2.714, 1.943, 14.346], [0.67, 10.891, 23.015], [8.771, 5.572, 19.804], [7.449, 2.345, 18.102], [4.626, 2.149, 23.384], [1.105, 7.778, 18.416], [8.503, 2.143, 21.915], [8.561, 10.716, 14.27], [4.667, 7.392, 21.429], [2.268, 8.274, 14.282], [9.882, 9.144, 23.389], [6.212, 11.116, 17.872], [0.993, 2.266, 19.582], [4.623, 5.646, 23.39], [7.065, 5.642, 23.44], [4.661, 3.9, 21.429], [9.875, 7.155, 19.244], [5.92, 7.393, 23.015], [4.609, 10.757, 19.233], [3.254, 5.644, 21.913], [10.138, 3.922, 19.33], [2.118, 5.951, 18.14], [4.703, 7.361, 19.3], [7.386, 3.893, 21.626], [0.673, 7.393, 23.011], [3.68, 4.224, 17.699], [0.942, 1.235, 16.982], [8.868, 2.011, 19.734], [4.573, 4.626, 15.089], [9.912, 3.892, 21.432], [5.025, 4.109, 19.374], [2.346, 2.303, 18.015], [8.503, 5.643, 21.915], [7.483, 9.534, 17.932], [9.915, 10.891, 21.431], [1.816, 5.644, 23.436], [7.798, 8.616, 16.196], [9.911, 0.837, 15.733], [1.816, 2.142, 23.442], [7.072, 9.144, 23.441], [7.389, 10.892, 21.623], [5.915, 3.893, 23.013], [3.556, 9.128, 19.863], [8.704, 0.688, 17.43], [7.391, 7.394, 21.628], [5.923, 10.891, 23.013], [2.139, 10.893, 21.627], [4.666, 10.89, 21.432], [1.579, 6.118, 16.116], [9.916, 7.394, 21.429], [5.872, 7.109, 11.346], [3.258, 9.144, 21.915], [3.252, 2.144, 21.916], [8.888, 3.729, 17.778], [5.929, 8.916, 18.958], [2.142, 7.395, 21.621], [3.651, 7.267, 17.622], [0.666, 3.892, 23.015], [1.592, 3.746, 14.299], [8.507, 9.143, 21.916], [1.822, 9.142, 23.438], [0.72, 5.637, 19.595], [6.316, 2.623, 19.642], [9.951, 9.649, 12.817], [2.179, 8.987, 16.804], [1.133, 4.032, 17.769], [9.429, 2.694, 15.156], [2.678, 6.004, 14.421], [2.927, 5.098, 11.797], [10.388, 11.0, 19.272], [1.717, 9.931, 12.107], [10.136, 4.69, 16.171], [3.666, 2.193, 19.643], [9.497, 7.441, 14.343], [0.823, 1.25, 14.163], [6.441, 10.55, 14.197], [1.637, 1.532, 10.914], [6.633, 3.86, 13.8], [9.557, 4.855, 13.937], [3.225, 10.866, 17.871]]}, "run_times": ["melt and quench of 2 cells with the learned potential PET-MAD, 64 runs (162 atoms): 3,067 to 6,773 s each on 4 vCPUs (AMD EPYC, Intel Xeon).", "r²SCAN relaxation, 128 runs (162 atoms): 112 to 903 s each on 16 vCPUs (AMD EPYC, Intel Xeon).", "HSE06 single point, 4 runs (162 atoms): 463 to 796 s each on 16 vCPUs (AMD EPYC)."]}